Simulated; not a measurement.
{"formula": "CaLaP", "space_group": "I4/mmm", "property": "electric field gradients and quadrupole couplings", "method": {"name": "r²SCAN+rVV10", "program": "dft", "known_error": "These runs use the DFT code's usual PAW data, as the ground state did."}, "notes": ["The gradients are for atoms at rest. Vzz is the tensor's principal value of largest size. A coupling is the size of eQVzz/h, for the isotope's tabulated quadrupole moment Q (Stone, IAEA, INDC(NDS)-0833, 2021).", "The gradients are those of the magnetic state, whose order, uneven filling of the orbitals or slight distortion can give a site a gradient or an asymmetry that the structure's symmetry forbids. Where it makes a site's atoms differ, the largest is given. An NQR line leaves out the hyperfine field of that order, which would split it."], "caution": "Some of these results are doubtful; see the notes after them.", "structure": {"cell": {"a": 4.39, "c": 16.294}, "sites": [["Ca", "4c", 0, 0.5, 0], ["La", "4e", 0, 0, 0.1808], ["P", "4e", 0, 0, 0.3709]], "relaxed_in": "r²SCAN+rVV10", "starting_structure": "a guess, made by putting other elements into a structure that a learned potential had relaxed, and scaling its cell"}, "values": {"sites": {"Ca": {"Vzz_1e21_V_per_m2": -1.29, "asymmetry": 0.22, "isotope": "43Ca", "quadrupole_coupling_size_MHz": 1.27, "highest_NQR_line_MHz": 0.271}, "La": {"Vzz_1e21_V_per_m2": 2.41, "asymmetry": 0.0, "Vzz_axis": "along c (towards a neighbouring P)", "isotope": "139La", "quadrupole_coupling_size_MHz": 12.0, "highest_NQR_line_MHz": 2.57}, "P": {"Vzz_1e21_V_per_m2": -0.62, "asymmetry": 0.0}}}, "ground_state": {"method": "r²SCAN+rVV10", "program": "dft", "energy_above_hull_meV_per_atom": 100, "magnetic_order": "antiferromagnetic"}, "notes_on_the_results": {"notes": ["At La, a coarser mesh of k-points changes the gradient by 7%.", "At Ca and P, a coarser mesh of k-points may change the gradient by up to a quarter, or by 0.04 × 10²¹ V/m² where it is small.", "The remaining notes are on the crystal's structure and ground state.", "Only some starts reach its moments, and DFT often gives such a metal moments that the real one lacks, so this one's may not be real."]}, "run_times": {"this_property": ["r²SCAN+rVV10 single point with electric field gradients (12 atoms, 600 k-points, spin-polarised): 6.0 min on 4 vCPUs (Intel Xeon).", "r²SCAN+rVV10 single point with electric field gradients on a coarser k-mesh as a check (12 atoms, 363 k-points, spin-polarised): 2.2 min on 4 vCPUs (Intel Xeon).", "Together these used 33 vCPU-minutes."]}}